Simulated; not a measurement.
{"property": "how strain changes a hop's barrier", "host": "zinc-blende ZnTe", "formula": "ZnTe", "defect": "Cu on a site of Zn paired with a vacancy of Zn", "symbol": "Cu_Zn–v_Zn", "method": "Plane-wave PAW DFT, in a supercell of 256 sites with one k-point away from Γ, Gaussian smearing of 0.01 eV and no symmetry, at 0 K and without vibrations, dispersion or spin–orbit coupling. The starts are the lowest form and the highest saddle of the lowest path for long-range travel that a search with elastic bands had found in r²SCAN, without strain and with an older build. That path keeps the vacancy within 6.0 Å of the guest. r²SCAN relaxed the atoms to 0.005 eV/Å without strain, and to 0.01 at each strain of the series. The saddle, to twice those forces, came from a minimum-mode search that tested its curvature and order once but not its ends, and was mostly followed by relaxations across that mode and our own Newton steps along it. HSE06, PBEsol and DD-r²SCAN each moved the atoms again, without strain. Each method has its own lattice and elastic constants, and its cutoff's middle is 450 eV in r²SCAN, 390 eV in HSE06, 390 eV in PBEsol and 450 eV in DD-r²SCAN. DD-r²SCAN is a dielectric-dependent global hybrid on r²SCAN, whose 12.7% of exact exchange is the inverse of r²SCAN's optical permittivity. Each relaxed cell was searched for lower electronic states. A strained one starts from the unstrained structure and magnetic order, so another form may come lower under strain. Dipoles come from the stress less the perfect supercell's, averaged over the defect's own symmetry. Charged formation energies have Kumagai and Oba's correction, with r²SCAN's static permittivity and its slope in the strain. Their dipoles take the band edge's own slope, in place of the program's estimated offset. A barrier is a plain difference of energies.", "known_error": "This kind missed its check against measurements. The main methods missed five measured migration volumes, all small, by 93% of their mean size on average. Only one was in a host with a gap, germanium, where r²SCAN has the right sign but over twice the size. No saddle's anisotropy was checked. A migration volume can depend on the supercell's size, mostly in oxides and Ge. In r²SCAN a larger supercell changed 13 of 77 migration volumes by over 10% and 0.5 Å³, with a median of 19% among those. Ten of them were among the 32 in oxides, and two among the five in Ge.", "definitions": "Strain and stress are positive in tension. The conventional cell's a lies along x and its b in the plane of x and y, and tensors are listed as xx, yy, zz, yz, xz and xy. The elastic dipole is minus the formation energy's slope in the strain, with the atoms' chemical potentials fixed. The relaxation volume is that energy's slope in the pressure, where 1 Å³ is 6.24 meV/GPa. It's the crystal's change of volume at a fixed number of sites. An atom's listed neighbours are only its nearest, and may leave out bonds that are over about a tenth longer. So these volumes and the series leave out the new site that a vacancy's atom may take elsewhere, which its formation volume and enthalpy would include. A charged defect's values depend on where its electrons go, and have the Fermi level tied to the valence band's top unless they name the conduction band. Where a strain splits either edge, dipoles and slopes take its mean. The barrier is the saddle's energy over the lowest form's, which needn't lie beside it, and leaves out the defect's formation. The migration dipole is the saddle's less the mean over the lowest form's orientations, and a positive migration volume means that pressure raises the barrier. Under biaxial strain the crystal is a film on the named plane with a free face, and under uniaxial stress a bar along the named direction with free sides, both by linear elasticity. Slopes are for the printed orientation under each equivalent plane or direction. The series takes at each sign the one that lowers the energy most, as if the defect could turn, and does so for the form and the saddle separately, so it gives the easiest copy of this hop, which needn't be enough for long-range travel. The barrier's slopes hold only while a strain splits the lowest form's orientations by less than kT.", "notes": ["The guest and the vacancy have formal charges of one sign, so the pair may not stay together.", "Another saddle on the path lay within 0.15 eV of this one, and could become the highest under strain.", "This charge needn't be the stable one at a given Fermi level.", "PBEsol has no value for the saddle, since an atom moved 0.44 Å from r²SCAN's structure.", "At a volume change of -1.5% in r²SCAN, the saddle may have changed its form, as an atom moved 0.31 Å.", "At a biaxial strain of -2% in r²SCAN, the saddle may have changed its form, as an atom moved 0.41 Å.", "At a biaxial strain of -1% in r²SCAN, the saddle may have changed its form, as an atom moved 0.34 Å."], "host_crystal": {"space_group": "F-43m", "a_b_c_Å": {"r²SCAN": [6.114, 6.114, 6.114], "HSE06": [6.146, 6.146, 6.146], "PBEsol": [6.066, 6.066, 6.066], "DD-r²SCAN": [6.111, 6.111, 6.111]}, "volume_per_atom_Å3": {"r²SCAN": 28.57, "HSE06": 29.02, "PBEsol": 27.9, "DD-r²SCAN": 28.53}, "bulk_modulus_GPa": {"r²SCAN": 50, "HSE06": 48, "PBEsol": 50, "DD-r²SCAN": 51}, "elastic_constants_in_r²SCAN_GPa": {"C11": 72, "C12": 39, "C44": 34}, "band_gap_eV": {"r²SCAN": 1.8, "HSE06": 2.16, "PBEsol": 1.24, "DD-r²SCAN": 2.5}, "gap_under_pressure_meV_per_GPa": {"r²SCAN": 101.0, "HSE06": 109.3, "PBEsol": 94.1, "DD-r²SCAN": 105.4}}, "lowest_form": {"charge": -3, "net_spin_μB": 0, "structure_in_r²SCAN": {"point_group_within_0.04_Å": "m", "in_words": "One Cu has 4 Te at 2.54 to 2.60 Å, and lies on a site of Zn, which in the perfect crystal has 4 neighbours at a mean 2.65 Å. A site of Zn, which in the perfect crystal has 4 neighbours at a mean 2.65 Å, is empty, with 4 Te at 2.47 to 2.49 Å from its middle.", "nearest_atoms_Å": ["Cu -1.50 -1.50 -0.04", "Te 2.93 2.93 -1.39", "Te 2.92 0.06 1.47", "Te 0.06 2.92 1.47", "Te 0.04 0.04 -1.35", "Te -3.03 -3.03 -1.45", "Te -0.06 -3.01 1.52", "Te -3.01 -0.06 1.52"]}, "Bader_charges_and_volumes_in_r²SCAN": "Cu +0.21 e and 17.3 Å³; the perfect host's Te -0.61 e and 40.1 Å³; the perfect host's Zn +0.61 e and 17.0 Å³", "elastic_dipole_eV": {"r²SCAN": [-7.1, -7.1, -6.9, 0.1, 0.1, -0.1], "HSE06": [-6.4, -6.4, -6.2, 0.1, 0.1, -0.2], "PBEsol": [-8.9, -8.9, -8.8, 0.1, 0.1, -0.2], "DD-r²SCAN": [-6.9, -6.9, -6.7, 0.1, 0.1, -0.1]}, "relaxation_volume_Å3": {"r²SCAN": -22.6, "HSE06": -21.4, "PBEsol": -28.2, "DD-r²SCAN": -21.4}, "relaxation_volume_with_the_Fermi_level_at_the_conduction_band_Å3": {"r²SCAN": -71.2, "HSE06": -73.9, "PBEsol": -73.4, "DD-r²SCAN": -72.1}}, "saddle": {"charge": -3, "net_spin_μB": 0, "structure_in_r²SCAN": {"point_group_within_0.04_Å": "m", "in_words": "One Cu has 4 Te at 2.55 to 2.57 Å, and lies 0.17 Å from a site of Zn, which in the perfect crystal has 4 neighbours at a mean 2.65 Å. One Zn lies between the sites, with 1 Te at 2.48 Å and 2 Te at 2.79 Å. A site of Zn, which in the perfect crystal has 4 neighbours at a mean 2.65 Å, is empty, with 3 Te at 2.44 to 2.63 Å and 1 Te at 2.83 Å from its middle. A second has the same distances. The host's other largest moves are Te by 0.32 Å.", "nearest_atoms_Å": ["Cu -1.31 -2.50 1.31", "Zn 0.67 1.21 -0.67", "Te -2.61 -0.79 -3.25", "Te 3.25 -0.79 2.61", "Te 0.24 -1.19 -0.24", "Te -2.58 2.10 -0.36", "Te 0.36 2.10 2.58", "Te -2.71 -0.91 2.71", "Te -2.73 -3.93 -0.30", "Te 0.30 -3.93 2.73", "Te 0.38 2.19 -3.27", "Te 3.27 2.19 -0.38"]}, "Bader_charges_and_volumes_in_r²SCAN": "Cu +0.23 e and 16.9 Å³; Zn +0.64 e and 17.3 Å³", "elastic_dipole_eV": {"r²SCAN": [-7.7, -4.2, -7.7, 0.1, -1.5, -0.1], "HSE06": [-6.8, -3.4, -6.8, 0.2, -1.6, -0.2], "DD-r²SCAN": [-7.3, -3.8, -7.3, 0.2, -1.6, -0.2]}, "relaxation_volume_Å3": {"r²SCAN": -21.0, "HSE06": -19.1, "DD-r²SCAN": -19.4}, "relaxation_volume_with_the_Fermi_level_at_the_conduction_band_Å3": {"r²SCAN": -69.6, "HSE06": -71.7, "DD-r²SCAN": -70.1}}, "hop": {"largest_moves_between_its_ends": "Zn by (2.9, 0.0, 2.9) Å", "barrier_eV": {"r²SCAN": 1.23, "HSE06": 1.23, "DD-r²SCAN": 1.25}, "migration_dipole_eV": {"r²SCAN": [-0.7, 2.8, -0.7, 0.1, -1.5, -0.1], "HSE06": [-0.5, 3.0, -0.5, 0.2, -1.6, -0.2], "DD-r²SCAN": [-0.5, 3.0, -0.5, 0.2, -1.6, -0.2]}, "migration_volume_Å3": {"r²SCAN": 1.6, "HSE06": 2.3, "DD-r²SCAN": 2.0}, "slopes_of_the_barrier": {"meV_per_%_of_biaxial_strain": {"(0 0 1), (1 0 0)": {"r²SCAN": -29, "HSE06": -30, "DD-r²SCAN": -30}, "(0 1 0)": {"r²SCAN": 44, "HSE06": 41, "DD-r²SCAN": 42}}, "meV_per_%_of_strain_under_uniaxial_stress": {"[1 1 0], [0 1 -1]": {"r²SCAN": -13, "HSE06": -13, "DD-r²SCAN": -13}, "[1 -1 0], [0 1 1]": {"r²SCAN": -16, "HSE06": -16, "DD-r²SCAN": -17}, "[1 0 -1]": {"r²SCAN": 6, "HSE06": 4, "DD-r²SCAN": 5}, "[1 0 1]": {"r²SCAN": 37, "HSE06": 36, "DD-r²SCAN": 37}}}, "classical_rates_with_an_assumed_prefactor_of_1e13_per_s": {"at_400_°C": {"log10_of_hops_per_s": {"r²SCAN": 3.8, "HSE06": 3.8, "DD-r²SCAN": 3.6}, "factor_at_1_GPa_of_pressure": {"r²SCAN": 0.84, "HSE06": 0.78, "DD-r²SCAN": 0.8}, "range_of_the_methods_in_decades": 0.2}}}, "agreement_of_the_methods": "Each of the defect's volumes and slopes has 3 to 4 methods. Of the 10 that aren't close to zero, they agree on every sign, and their range is a median 5% of the largest size.", "series_in_r²SCAN": {"hydrostatic_pressure": {"volume_change_%": [-1.5, 0.0, 1.5], "pressure_GPa": [0.77, 0.0, -0.72], "lowest_form": {"mean_distance_from_Cu_to_its_4_nearest_Te_Å": [2.572, 2.584, 2.597], "mean_distance_from_an_empty_site_of_Zn_to_its_neighbours_Å": [2.445, 2.481, 2.522]}, "saddle": {"mean_distance_from_Cu_to_its_4_nearest_Te_Å": [2.549, 2.563, 2.578], "mean_distance_from_an_empty_site_of_Zn_to_its_neighbours_less_any_that_has_left_its_site_Å": [2.561, 2.6, 2.637]}, "barrier_eV": [1.227, 1.227, 1.214]}, "biaxial_strain_on_(0 0 1)_unless_another_is_named": {"strain_%": [-2.0, -1.0, 0.0, 1.0, 2.0], "stress_GPa": [-1.47, -0.71, 0.0, 0.66, 1.27], "volume_change_per_unit_strain": 0.91, "lowest_form": {"plane": ["(0 0 1)", "(0 0 1)", null, "(0 1 0)", "(0 1 0)"], "mean_distance_from_Cu_to_its_4_nearest_Te_Å": [2.571, 2.578, 2.584, 2.593, 2.602], "mean_distance_from_an_empty_site_of_Zn_to_its_neighbours_Å": [2.44, 2.459, 2.481, 2.507, 2.53]}, "saddle": {"plane": ["(0 1 0)", "(0 1 0)", null, "(0 0 1)", "(0 0 1)"], "mean_distance_from_Cu_to_its_4_nearest_Te_Å": [2.546, 2.554, 2.563, 2.572, 2.581], "mean_distance_from_an_empty_site_of_Zn_to_its_neighbours_less_any_that_has_left_its_site_Å": [2.557, 2.573, 2.6, 2.621, 2.641]}, "barrier_eV": [1.11, 1.174, 1.227, 1.194, 1.151]}, "uniaxial_stress_along_[1 1 0]_unless_another_is_named": {"strain_%": [-1.0, 0.0, 1.0], "stress_GPa": [-0.69, 0.0, 0.66], "volume_change_per_unit_strain": 0.45, "lowest_form": {"direction": ["[1 1 0]", null, "[0 1 1]"], "mean_distance_from_Cu_to_its_4_nearest_Te_Å": [2.581, 2.584, 2.588], "mean_distance_from_an_empty_site_of_Zn_to_its_neighbours_Å": [2.471, 2.481, 2.494]}, "saddle": {"direction": ["[1 0 1]", null, "[1 -1 0]"], "mean_distance_from_Cu_to_its_4_nearest_Te_Å": [2.558, 2.563, 2.568], "mean_distance_from_an_empty_site_of_Zn_to_its_neighbours_less_any_that_has_left_its_site_Å": [2.585, 2.6, 2.613]}, "barrier_eV": [1.19, 1.227, 1.211]}}, "run_times": ["r²SCAN relaxation and search for lower states of the perfect supercell, in the DFT code (256 atoms): 494 s on 32 vCPUs (AMD EPYC).", "r²SCAN relaxation and search for lower states, in the DFT code (255 atoms): 961 s on 32 vCPUs (Intel Xeon 6975P-C).", "r²SCAN relaxations and searches for lower states under strain of the perfect supercell, in the DFT code, 7 runs (256 atoms): 1,006 to 2,135 s each on 32 vCPUs (AMD EPYC 9755, Intel Xeon 6975P-C).", "r²SCAN relaxations and searches for lower states under strain, in the DFT code (255 atoms): 7,837 s on 32 vCPUs (AMD EPYC 9755).", "r²SCAN saddle search and search for lower states, in the DFT code (255 atoms): 2,778 s on 32 vCPUs (Intel Xeon 6975P-C).", "r²SCAN saddle searches and searches for lower states under strain, in the DFT code (255 atoms): 13,972 s on 32 vCPUs (Intel Xeon 6975P-C).", "HSE06 relaxation and search for lower states of the perfect supercell, in the DFT code (256 atoms): 110 s on one H100.", "HSE06 relaxation and search for lower states, in the DFT code (255 atoms): 139 s on one H100.", "HSE06 saddle search and search for lower states, in the DFT code (255 atoms): 145 s on one H100.", "PBEsol relaxation and search for lower states of the perfect supercell, in the DFT code (256 atoms): 418 s on 32 vCPUs (AMD EPYC 9755).", "PBEsol relaxation and search for lower states, in the DFT code (255 atoms): 490 s on 32 vCPUs (AMD EPYC 9755).", "PBEsol saddle search and search for lower states, in the DFT code (255 atoms): 3,875 s on 32 vCPUs (Intel Xeon 6975P-C).", "DD-r²SCAN relaxation and search for lower states of the perfect supercell, in the DFT code (256 atoms): 155 s on one H100.", "DD-r²SCAN relaxation and search for lower states, in the DFT code (255 atoms): 173 s on one H100.", "DD-r²SCAN saddle search and search for lower states, in the DFT code (255 atoms): 181 s on one H100."]}